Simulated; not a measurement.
{"formula": "Ag5(PO4)Se", "space_group": "P4/nmm", "property": "point defect", "of": {"defect": "interstitial H"}, "method": {"name": "HSE06 supercell at one k-point, with the atoms held where r²SCAN left them after a search in PBEsol, and corrected for its size", "program": "VASP 6.6.1, with our DFT code for the band gap and the permittivities, and pydefect 0.10.1 for the correction", "known_error": "Hydrogen's levels were 0.09 eV from measured ones on average in eight semiconductors."}, "notes": ["Charges from +1 to −1 were calculated, in a supercell of 66 atoms whose images lie 9.7 Å apart. There, at one mean-value k-point, away from Γ, VASP relaxed twelve defect structures with PBEsol, and then, with r²SCAN, the best at each charge that the defect held. A relaxation stops, often at its first step in the second functional, once it is predicted to gain under 4 meV more in the first or 8 meV in the second, and that gain is counted. One that runs out of steps may have up to 50 meV left. The size correction (after Kumagai and Oba) uses a static permittivity of 10.4 to 15.1 by axis.", "Only its likeliest places were calculated, so a lower one may have been missed. Only the nearest neighbours are listed, so longer bonds may be left out.", "A shallow level's depth isn't the hybrid's own, since the model takes its mass and permittivity from the study in r²SCAN.", "The remaining notes are on the crystal's structure and ground state.", "r²SCAN puts Cu's and Ag's filled d levels too high, so such a compound's gap is typically 0.8 to 1.5 eV too narrow, and can close."], "caution": "Some of these results are doubtful; see the notes after them.", "structure": {"origin_choice": 2, "cell": {"a": 6.872, "c": 7.29}, "sites": [["Ag", "2c", 0.25, 0.25, 0.0308], ["Ag", "8j", 0.032, 0.032, 0.3053], ["P", "2a", 0.75, 0.25, 0], ["O", "8i", 0.25, 0.5656, 0.8775], ["Se", "2c", 0.25, 0.25, 0.5082]], "relaxed_in": "r²SCAN", "starting_structure": "a calculated one from the Materials Project"}, "values": {"host_band_gap_eV": 1.35, "stable_charges": [1, 0], "transition_levels": [{"charges": "+1/0", "above_valence_band_eV": 1.33, "below_conduction_band_eV": 0.02, "kind": "shallow donor"}]}, "ground_state": {"method": "r²SCAN", "program": "our DFT code", "energy_above_hull_meV_per_atom": 0, "magnetic_order": "none"}, "notes_on_the_results": {"notes": ["VASP then ran HSE06 on two of the defect's structures and on the perfect cell, with the atoms held. Those are the states that were stable in r²SCAN or might become so, and the hybrid hasn't tested any other charge. The valence-band top is the perfect cell's highest level, moved by r²SCAN's step from its k-point to the true top, and the gap of 1.4 eV is HSE06's by our DFT code.", "As the Fermi level rises through the gap, the defect's charge goes from +1 to 0. (+1/0) is shallow: no deeper state of its electron was found, and a hydrogen-like model with a calculated band mass of 0.29 free-electron masses binds it by roughly 0.023 eV. No negative state was found to be stable in the gap.", "Counting from the valence-band top, the study from r²SCAN's energies, in the same gap, has (+1/0) shallow, about 0.023 eV from the conduction-band bottom by a hydrogen-like model.", "At a charge of +1, it has 1 O at 0.98 Å.", "In HSE06 some of the charge is in a band at a charge of 0, so that state is left out.", "These further numbers aren't settled. A state at a charge of 0 isn't counted, since some of the charge is in a band. If it is counted, then by HSE06's own states, at +1 and 0, (+1/0) lies 0.41 eV inside the conduction band. The energy of so spread an electron depends on the cell. At its one k-point, the perfect crystal's lowest empty level lies 0.67 eV above the conduction-band bottom, and the electron gains up to 0.13 eV by exchange with itself."]}, "run_times": {"this_property": ["Our DFT code, r²SCAN single point (22 atoms, 36 k-points): 24 s on 4 vCPUs (Intel Xeon).", "Our DFT code, HSE06 single point with band energies (22 atoms, 54 k-points, bands at 1 k-point): 3.4 min on 16 vCPUs (Intel Xeon).", "Our DFT code, r²SCAN single point with band energies (22 atoms, 54 k-points, bands at 4 k-points): 37 s on 4 vCPUs (Intel Xeon).", "Our DFT code, r²SCAN DFPT Γ-point phonons, permittivity and Born charges with their ground state (22 atoms, 5×5×5 k-mesh, 8×8×8 k-mesh for the density and further k-points of its own for the field's response): 18 s on one H100 GPU.", "pydefect, finite-size charge corrections, 13 runs: 2 to 3 s each on 4 vCPUs, summing to 27 s.", "Its runs, timed or not, include those on the perfect crystal, and the semilocal search for the defect's structures."]}}